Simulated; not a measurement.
{"material": "amorphous Zr₈₇Hf₁₃ oxide", "nominal_atomic_percent": {"Hf": 4.33, "O": 66.67, "Zr": 29.0}, "how_its_cells_were_made": "The learned potential PET-MAD-S 1.6 cooled 6 melts of about 100 atoms (starting temperature 3500 to 4100 K) at 76 to 260 K/ps, with its pressure corrected to DFT's, to 45% of their starting temperature, and then to 300 K in a few ps. VASP, in r²SCAN+rVV10 without spin, then relaxed each glass's atoms and volume at 0 K. Springs kept the hot anions from pairing. So fast a quench leaves more disorder than a real glass has, and the composition may really crystallise or unmix.", "cell": "Number 6 of 6. One cell's values scatter about the glass's.", "atoms_in_the_cell": {"Hf": 4, "O": 66, "Zr": 29}, "structure": {"method": "A learned potential's quench, last relaxed in r²SCAN+rVV10 by our DFT code.", "cubic_cell_side_angstrom": 10.784, "positions_angstrom": {"Hf": [[2.17, 9.71, 10.43], [6.71, 5.11, 8.82], [4.23, 4.91, 1.02], [10.09, 10.22, 8.1]], "O": [[5.38, 0.78, 0.51], [6.03, 10.17, 8.81], [1.41, 8.66, 1.32], [2.33, 0.8, 0.83], [4.37, 2.23, 8.41], [3.08, 6.92, 3.84], [1.28, 2.07, 3.1], [6.38, 10.14, 6.07], [3.01, 3.46, 10.66], [9.71, 3.73, 9.12], [4.45, 2.01, 5.71], [0.59, 4.31, 3.19], [5.28, 6.11, 2.29], [4.23, 4.5, 4.86], [6.0, 8.67, 2.0], [8.63, 8.98, 8.53], [9.1, 1.05, 9.21], [3.44, 9.74, 3.06], [1.73, 2.98, 5.61], [7.22, 3.2, 9.37], [7.97, 6.69, 3.0], [10.4, 2.4, 0.6], [10.56, 5.84, 6.9], [5.08, 8.39, 4.45], [2.69, 5.56, 7.01], [5.85, 3.66, 1.45], [7.97, 5.53, 10.43], [3.01, 0.23, 9.11], [1.02, 0.35, 7.07], [10.11, 2.97, 6.65], [0.3, 5.04, 0.87], [1.95, 2.96, 8.26], [9.26, 1.67, 4.15], [0.23, 8.73, 6.99], [6.6, 5.55, 4.98], [2.96, 6.47, 0.96], [9.28, 4.7, 4.57], [2.49, 0.57, 4.77], [7.92, 1.69, 1.05], [9.02, 0.44, 6.72], [0.76, 9.59, 4.03], [8.51, 4.31, 2.0], [5.16, 4.58, 7.44], [4.02, 9.07, 0.35], [2.59, 7.95, 6.32], [7.83, 7.85, 5.74], [7.7, 4.29, 7.01], [9.93, 7.29, 1.14], [6.88, 1.89, 6.62], [3.79, 10.49, 6.59], [5.23, 7.35, 7.05], [2.06, 8.04, 9.37], [8.27, 9.48, 0.45], [6.43, 0.28, 3.66], [1.61, 5.44, 9.21], [7.86, 6.59, 7.99], [10.47, 7.12, 9.36], [4.9, 5.18, 9.88], [10.61, 10.7, 1.95], [6.54, 7.82, 9.77], [0.19, 10.22, 9.95], [6.59, 3.06, 3.88], [3.08, 3.89, 2.34], [8.6, 9.53, 3.74], [10.51, 7.19, 3.79], [4.24, 1.49, 3.06]], "Zr": [[10.59, 3.06, 4.61], [5.97, 3.67, 5.79], [3.18, 2.92, 4.11], [4.58, 10.61, 4.51], [2.57, 1.56, 6.93], [1.04, 6.82, 0.12], [3.79, 1.56, 10.35], [4.0, 6.54, 5.57], [8.63, 3.53, 0.13], [6.18, 1.78, 2.2], [8.09, 0.35, 4.96], [1.25, 3.31, 1.4], [9.46, 0.42, 0.38], [5.43, 0.62, 7.44], [6.98, 8.22, 3.8], [6.81, 4.94, 2.98], [6.75, 8.43, 7.56], [3.47, 4.42, 8.58], [8.64, 7.54, 10.09], [10.22, 8.76, 2.64], [5.99, 9.42, 0.1], [8.57, 5.99, 6.07], [1.77, 0.14, 2.76], [9.96, 5.66, 2.69], [1.31, 7.09, 7.72], [1.66, 9.61, 5.8], [8.53, 2.38, 7.8], [3.93, 7.86, 2.33], [0.37, 4.19, 7.94]]}}, "density": {"method": "The volume that VASP's r²SCAN+rVV10 gave after the learned potential's quench.", "known_error": "It was 4% from the measured density (root mean square) in 45 oxide glasses and dense films.", "g_per_cm3": 5.85}, "thermal_conductivity": {"method": "Calculated by the harmonic theory of Allen and Feldman, in r²SCAN+rVV10 without spin, by our plane-wave PAW DFT code. That relaxed the cell's atoms again at its volume, to 0.003 eV/Å, and found its force constants by perturbation theory, at 500 eV and Γ. They were interpolated to 4×4×4 wavevectors, with the long-ranged forces of the Born charges. A mode's diffusivity sums its couplings to the others by the heat flux, and we gave that sum's delta function a Gaussian's standard deviation of 1.1 meV, which is four spacings of the lower half of the modes. The modes have Bose–Einstein statistics, and the structure is frozen at every temperature. Anharmonicity, the long free paths of sound waves, any electrons' heat and a film's interfaces are left out.", "known_error": "It usually reads low, and it failed its check on films. For about 55 bulk oxide glasses at room temperature, it gave a median 0.8 of the measured value, and 0.65 to 1.1 for eight in ten. About a quarter of those were measured as diffusivities, which we multiplied by our own heat capacities. For 19 oxide and nitride films the median was 0.8 too, but that range was 0.5 to 1.6, and it predicted the changes between one laboratory's films no better than assuming none. In–Zn and In–Ga–Zn oxides read 0.45 to 0.75, and no oxide of Hf or Zr could be checked. Other temperatures are nearly unchecked, and the cold values can be much lower still, as Si₃N₄'s was at 100 K.", "at_300_k_w_per_m_k": 0.998, "along_x_y_and_z_at_300_k_w_per_m_k": [0.994, 1.01, 0.992], "by_temperature_w_per_m_k": {"100 K": 0.471, "150 K": 0.675, "200 K": 0.822, "250 K": 0.925, "300 K": 0.998, "400 K": 1.09, "500 K": 1.14, "600 K": 1.16}}, "dielectric_response": {"method": "Perturbation theory in r²SCAN+rVV10 by our DFT code, on a shifted 2×2×2 mesh, with the ions' part from the harmonic modes at Γ. One soft mode can dominate that part in a cell.", "known_error": "These weren't themselves checked against measurements. In 356 oxide cells both constants were a median 2% above those of a method in VASP, whose static constant erred by about 25% against measured oxides. That one was 1.6 to 1.8 times too high for five of nine films with much La or Zr, and only 0.4 to 0.6 of the four highest measured constants, those of Nb₂O₅, SrTa₂O₆, LaLuO₃ and a bismuth borate.", "electronic_dielectric_constant": 4.61, "static_dielectric_constant": 23.7, "mean_born_charges_e": {"Hf": 5.2, "O": -2.58, "Zr": 5.16}}, "notes_on_the_results": {"remarks": ["1 of the 6 melts showed Bragg peaks at first, and ended amorphous only when cooled again, faster."]}, "run_times": ["r²SCAN+rVV10 relaxation, perturbation theory with a field and Allen–Feldman sums in our DFT code (99 atoms): 632 s on 16 vCPUs (AMD EPYC)."]}